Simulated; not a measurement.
{"formula": "Pt3Cu12Au", "space_group": "P4/mmm", "property": "optical response and colour of a metal", "method": {"name": "r²SCAN", "program": "dft", "known_error": "In our tests on 21 metals, its reflectance near 633 nm missed the measured one by 4 percentage points in the median, but by 19 to 28 in copper, TiN and AuAl₂, and in an earlier test by 38 in VN."}, "notes": ["The spectrum is that of independent particles, without local fields or spin–orbit coupling. The free electrons' damping isn't calculated, but taken as 0.1 eV. The transitions between bands are smeared by 0.1 eV, and their lifetimes, which would smooth peaks and dips, are left out.", "A reflectance is a flat surface's at normal incidence, and the colour is that of its mirror reflection in daylight. They and ε are means over polarisations. The film is free-standing and has that mean ε, and the sunlight is AM1.5G. The sphere is far smaller than the wavelength, and a value for a range is a mean over photon energy.", "r²SCAN puts the filled d bands of Cu too high, so any transitions from them begin too low, in a true metal by some tenths of an eV.", "The lowest plasmon is taken as the first energy at which ε₁ rises through zero with an ε₂ under 2, or under 5 if that zero is sharp."], "structure": {"cell": {"a": 3.696, "c": 14.787}, "sites": [["Pt", "1a", 0, 0, 0], ["Pt", "2g", 0, 0, 0.2484], ["Cu", "1c", 0.5, 0.5, 0], ["Cu", "1d", 0.5, 0.5, 0.5], ["Cu", "2h", 0.5, 0.5, 0.2479], ["Cu", "4i", 0, 0.5, 0.124], ["Cu", "4i", 0, 0.5, 0.3718], ["Au", "1b", 0, 0, 0.5]], "relaxed_in": "r²SCAN", "starting_structure": "a calculated one from the Alexandria database"}, "values": {"unscreened_plasma_energy_of_free_electrons_eV": 6.27, "least_unscreened_plasma_energy_over_polarisations_eV": 6.13, "polarisation_of_plasmon_and_onset": "none, as they are those of the mean ε", "lowest_plasmon_eV": null, "interband_onset_eV": null, "reflectance_percent": {"450 nm": 58, "550 nm": 63, "633 nm": 68, "650 nm": 68}, "permittivity_at_633_nm": {"ε1": -12, "ε2": 18}, "interband_ε2": {"0.5 eV": 34, "0.75 eV": 40, "1 eV": 43, "1.25 eV": 28, "1.5 eV": 23, "2 eV": 16, "3 eV": 9.8, "5 eV": 4.9}, "plasmonic_quality_−ε1/ε2_at_633_nm": 0.7, "colour_CIELAB": {"L*": 84, "a*": 1, "b*": 5, "C*": 5}, "sunlight_absorbed_by_an_opaque_piece_percent": 31, "daylight_through_a_10_nm_film_percent": 27, "width_of_hyperbolic_range_eV": 0.0, "absorption_of_a_small_sphere_in_water_um2_per_um3": {"400 to 700 nm": 19, "700 to 1350 nm": 4.0}, "mean_interband_ε2_from_800_to_2500_nm": 34}, "ground_state": {"method": "r²SCAN", "program": "dft", "energy_above_hull_meV_per_atom": 0, "magnetic_order": "none"}, "notes_on_the_results": {"notes": ["The free electrons' plasma energy is 6.27 eV (6.3 across c and 6.1 along c). The mean ε₁ first rises through zero at 8.28 eV, but with an ε₂ of 3.1 that is too damped to count as a plasmon. With such a loss a zero counts only if its width is under a fifth of its energy, and this one's width is more than that energy. The mean ε has no plasmon up to 24 eV.", "Up to 8 eV, the mean ε₂ of the transitions between bands has a local peak of 46 at 0.9 eV. It is already over 1 at 0.3 eV, the lowest energy that is looked at, so no onset is given.", "The absorption of a small sphere of it in water has no strong, clear peak between 0.5 and 5 eV, but rises to 85 μm² per μm³ by 5 eV. The sphere's plasmon needs ε₁ near −3.5 and a small ε₂."]}, "run_times": {"this_property": ["r²SCAN single point with independent-particle optics (16 atoms, 288 k-points, 234 bands, k·p interpolation between the k-points): 5.3 min on 4 vCPUs (Intel Xeon)."]}}